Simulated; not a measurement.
{"material": "amorphous Zr₅₀Ti₃₃Bi₁₇ oxide", "nominal_atomic_percent": {"Bi": 5.83, "O": 65.69, "Ti": 11.32, "Zr": 17.15}, "how_its_cells_were_made": "The learned potential PET-MAD-S 1.6 cooled 6 melts of about 100 atoms (starting temperature 3500 to 4200 K) at 78 to 250 K/ps, with its pressure corrected to DFT's, to 45% of their starting temperature, and then to 300 K in a few ps. VASP, in r²SCAN+rVV10 without spin, then relaxed each glass's atoms and volume at 0 K. Springs kept the hot anions from pairing. So fast a quench leaves more disorder than a real glass has, and the composition may really crystallise or unmix.", "cell": "Number 3 of 6. One cell's values scatter about the glass's.", "atoms_in_the_cell": {"Bi": 6, "O": 67, "Ti": 12, "Zr": 17}, "structure": {"method": "A learned potential's quench, last relaxed in r²SCAN+rVV10 by our DFT code.", "cubic_cell_side_angstrom": 10.958, "positions_angstrom": {"Bi": [[6.64, 4.9, 4.18], [2.94, 1.18, 3.62], [10.73, 5.8, 2.63], [9.49, 8.46, 0.6], [8.84, 8.87, 4.73], [0.51, 1.89, 6.34]], "O": [[9.78, 3.6, 9.7], [5.5, 8.94, 2.39], [3.73, 4.69, 0.54], [3.68, 7.94, 6.0], [9.87, 1.58, 3.58], [7.23, 3.51, 9.52], [1.51, 9.74, 9.78], [3.2, 6.39, 8.17], [10.74, 4.3, 4.4], [2.41, 2.33, 7.48], [5.79, 7.89, 7.72], [9.34, 6.71, 4.18], [0.4, 1.2, 8.62], [3.11, 9.71, 1.06], [10.55, 7.78, 9.75], [5.52, 6.7, 4.95], [8.56, 4.26, 5.59], [6.54, 1.94, 6.94], [9.13, 5.25, 7.77], [7.91, 0.05, 5.77], [9.75, 9.59, 2.81], [6.58, 4.17, 0.93], [5.83, 0.42, 0.34], [3.25, 4.67, 6.1], [9.95, 1.92, 0.47], [10.5, 10.3, 0.4], [0.65, 4.15, 6.73], [1.06, 10.96, 2.34], [9.13, 7.65, 6.73], [1.83, 2.65, 4.7], [1.03, 6.37, 5.44], [7.27, 2.66, 4.12], [8.9, 4.15, 2.55], [0.58, 7.92, 1.94], [9.5, 10.35, 7.58], [3.2, 2.47, 1.9], [8.3, 0.71, 9.55], [5.91, 4.35, 6.19], [2.11, 5.01, 3.21], [8.09, 6.38, 10.06], [1.73, 10.86, 6.4], [4.75, 2.62, 10.59], [3.03, 9.23, 7.97], [8.13, 8.83, 9.45], [7.89, 10.09, 0.84], [9.01, 2.22, 7.64], [5.3, 0.88, 2.86], [0.54, 8.39, 7.52], [1.84, 3.65, 9.94], [5.5, 6.56, 10.65], [4.51, 1.8, 5.11], [5.7, 8.95, 10.3], [2.71, 7.35, 10.81], [0.83, 5.88, 8.75], [4.98, 3.99, 3.06], [7.66, 1.88, 1.45], [5.28, 9.91, 5.19], [0.03, 9.11, 4.88], [2.4, 1.04, 10.52], [6.53, 10.49, 8.19], [4.32, 4.03, 8.4], [9.92, 5.29, 0.62], [2.47, 8.99, 3.97], [6.33, 5.63, 8.34], [4.23, 0.59, 7.82], [4.13, 6.84, 2.45], [7.56, 10.84, 3.27]], "Ti": [[6.94, 10.43, 10.07], [9.88, 1.78, 9.47], [6.7, 7.38, 9.41], [1.74, 4.62, 5.03], [3.69, 5.04, 2.29], [2.97, 2.8, 0.07], [1.64, 10.55, 0.46], [9.69, 8.7, 8.12], [9.19, 3.17, 4.02], [0.73, 9.29, 3.09], [7.95, 0.63, 7.5], [6.35, 10.48, 1.95]], "Zr": [[7.6, 3.89, 7.52], [9.96, 5.67, 9.59], [8.55, 3.58, 0.53], [5.68, 2.41, 1.48], [4.47, 2.5, 6.97], [1.81, 7.71, 9.12], [5.55, 4.58, 10.06], [2.2, 4.49, 8.15], [6.43, 0.97, 4.73], [1.76, 8.84, 6.02], [9.35, 0.51, 1.9], [4.32, 8.06, 0.68], [10.05, 5.75, 5.97], [2.3, 0.25, 8.46], [4.44, 8.23, 4.12], [4.8, 6.12, 6.91], [4.9, 9.61, 7.18]]}}, "density": {"method": "The volume that VASP's r²SCAN+rVV10 gave after the learned potential's quench.", "known_error": "It was 4% from the measured density (root mean square) in 45 oxide glasses and dense films.", "g_per_cm3": 5.62}, "thermal_conductivity": {"method": "Calculated by the harmonic theory of Allen and Feldman, in r²SCAN+rVV10 without spin, by our plane-wave PAW DFT code. That relaxed the cell's atoms again at its volume, to 0.003 eV/Å, and found its force constants by perturbation theory, at 500 eV and Γ. They were interpolated to 4×4×4 wavevectors, with the long-ranged forces of the Born charges. A mode's diffusivity sums its couplings to the others by the heat flux, and we gave that sum's delta function a Gaussian's standard deviation of 1.1 meV, which is four spacings of the lower half of the modes. The modes have Bose–Einstein statistics, and the structure is frozen at every temperature. Anharmonicity, the long free paths of sound waves, any electrons' heat and a film's interfaces are left out.", "known_error": "It usually reads low, and it failed its check on films. For about 55 bulk oxide glasses at room temperature, it gave a median 0.8 of the measured value, and 0.65 to 1.1 for eight in ten. About a quarter of those were measured as diffusivities, which we multiplied by our own heat capacities. For 19 oxide and nitride films the median was 0.8 too, but that range was 0.5 to 1.6, and it predicted the changes between one laboratory's films no better than assuming none. In–Zn and In–Ga–Zn oxides read 0.45 to 0.75, and no oxide of Hf or Zr could be checked. Other temperatures are nearly unchecked, and the cold values can be much lower still, as Si₃N₄'s was at 100 K.", "at_300_k_w_per_m_k": 0.914, "along_x_y_and_z_at_300_k_w_per_m_k": [0.842, 0.952, 0.948], "by_temperature_w_per_m_k": {"100 K": 0.409, "150 K": 0.599, "200 K": 0.74, "250 K": 0.841, "300 K": 0.914, "400 K": 1.01, "500 K": 1.06, "600 K": 1.09}}, "dielectric_response": {"method": "Perturbation theory in r²SCAN+rVV10 by our DFT code, on a shifted 2×2×2 mesh, with the ions' part from the harmonic modes at Γ. One soft mode can dominate that part in a cell.", "known_error": "These weren't themselves checked against measurements. In 356 oxide cells both constants were a median 2% above those of a method in VASP, whose static constant erred by about 25% against measured oxides. That one was 1.6 to 1.8 times too high for five of nine films with much La or Zr, and only 0.4 to 0.6 of the four highest measured constants, those of Nb₂O₅, SrTa₂O₆, LaLuO₃ and a bismuth borate.", "electronic_dielectric_constant": 5.04, "static_dielectric_constant": 24.5, "mean_born_charges_e": {"Bi": 4.46, "O": -2.62, "Ti": 4.87, "Zr": 5.31}}, "notes_on_the_results": {"remarks": ["1 of the 6 melts showed Bragg peaks at first, and ended amorphous only when cooled again, faster."]}, "run_times": ["r²SCAN+rVV10 relaxation, perturbation theory with a field and Allen–Feldman sums in our DFT code (102 atoms): 730 s on 16 vCPUs (AMD EPYC)."]}